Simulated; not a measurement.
{"formula": "NaNbO3", "space_group": "R-3", "property": "band gap under pressure", "method": {"name": "r²SCAN, from cells of slightly less and more volume with the shape and atoms relaxed, at 0 K", "program": "dft", "known_error": "In our tests of r²SCAN on nine mostly stiff crystals without moments, the gap's dE/d ln V was on average 1.0 eV from the measured one and its dE/dP 7 meV per GPa, though a soft crystal's error per GPa can be many times that."}, "notes": ["The remaining notes are on the crystal's structure and ground state.", "In a wide-gap oxide of Ti, V, Nb, Ta, Mo or W, the gap in r²SCAN is typically 0 to 15% below the measured edge of absorption, by our tests."], "caution": "Some of these results are doubtful; see the notes after them.", "values": {"gap_slope_with_pressure_meV_per_GPa": 10.3, "gap_slope_with_log_volume_eV": -0.8, "least_direct_gap_slope_with_log_volume_eV": -0.73, "hydrostatic_bulk_modulus_GPa": 77.9}, "measured": ["Measured on NaNbO3 (Pbcm): bulk modulus 157.5 GPa (298 K)."], "structure": {"cell": {"a": 5.342, "c": 15.54}, "sites": [["Na", "6c", 0, 0, 0.1421], ["Nb", "6c", 0, 0, 0.3518], ["O", "18f", 0.0109, 0.3964, 0.9278]], "relaxed_in": "r²SCAN", "starting_structure": "a measured one from the Crystallography Open Database"}, "ground_state": {"method": "r²SCAN", "program": "dft", "energy_above_hull_meV_per_atom": 0, "band_gap_eV": 4.57, "magnetic_order": "none"}, "notes_on_the_results": {"notes": ["With 2% less and more volume (steps of 0.02 in ln V), and the shape and atoms relaxed, the pressure changes by +1.64 and −1.48 GPa, which is a bulk modulus of 77.9 GPa. Each 1% of volume changes a by 0.18% and c by 0.64%.", "The r²SCAN gap changes by +16 meV when squeezed and by −16 meV when stretched, so dE/d ln V is −0.80 eV and dE/dP is 10.3 meV per GPa.", "The least direct gap changes by +15 meV when squeezed and by −14 meV when stretched, so its dE/d ln V is −0.73 eV and its dE/dP is 9.4 meV per GPa.", "A slope of under 1 eV in the volume is within the method's error, so even its sign is unsure."]}, "run_times": {"this_property": ["r²SCAN relaxation in a fixed cell, 5 runs (10 atoms, 7×7×7 k-mesh): from 6 s (1 step) to 12 s (5 steps) on 16 vCPUs (AMD EPYC), summing to 42 s.", "r²SCAN single point with band energies, 3 runs (10 atoms, 81 k-points, bands at 53 k-points): 8 to 11 s each on 4 vCPUs (AMD EPYC), summing to 28 s.", "Together these used 13 vCPU-minutes."]}}